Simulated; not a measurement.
{"material": "A free film of α-PbO₂-type (Pbcn) GeO2 with (001) faces, 4 layers of cations thick, at its crystal's own lattice, bare", "series": ["A free film of a compound in the phase α-PbO₂-type (Pbcn) with (001) faces, 4 layers of cations thick, at its crystal's own lattice, bare. What changes is the compound.", "A free film of α-PbO₂-type (Pbcn) GeO2 with (001) faces, at its crystal's own lattice, bare. What changes is the thickness."], "method": "Plane-wave PAW DFT in VASP 6.6.1, with static nuclei and a 600 eV cutoff, on a neutral periodic film of Ge8O16 with 14 Å of vacuum and a dipole correction. It was cut from the crystal's r²SCAN+rVV10 structure (indexed on a cell of 4.305, 5.324 and 4.773 Å at 90.0°, 90.0° and 90.0°), with a face of 4.305 × 5.324 Å at 90.0°. Energies are on a 2×3 k-mesh that is shifted off Γ. Levels are on a 4×4 one with Γ, which can miss a band's edge, and so are HSE06's energies, as differences from r²SCAN+rVV10's. One-shot HSE06 is HSE06's energy and levels on r²SCAN+rVV10's orbitals, without self-consistency. There is no vibrational energy, substrate or electrode. The learned potential PET-MAD, with an electrostatic term of ours, relaxed 163 arrangements of a face on 1 cut between the layers of cations, with the inside held, and then 22 whole films. It also relaxed 14 starts made from the forms that like films take at another thickness or strain, in a smaller cell or in a like compound. This film comes from such a start. With steps from PET-MAD, r²SCAN+rVV10 relaxed 3 structures, and this is the lowest that keeps the phase. The others ended +0.35 and +0.78 eV from it. No larger cell was searched, and no other phase unless this film or a like one fell into it. Every atom was free, with no symmetry. The other functionals' values are single points on that structure and on its crystal's. By our own marks, a film keeps its phase if at most a twentieth of its middle layers' bonds break, as few are new, and as vectors they lie within 0.35 Å of the crystal's on average. A bond that moves by over 1.2 Å counts as broken.", "known_errors": ["r²SCAN+rVV10's bare surface energies, as means over Wulff shapes, against 17 measured on oxides, nearly all by calorimetry on powders: 28% off on average (our mark is 25%), and 7 are too large in size; the changes between them are 79% off (mark 50%), and 37 of 49 go the right way. This missed our marks. The measurements disagree too: monoclinic ZrO2 has 3.45 J/m² by its heat of solution (Radha et al., 2009), and 1.93 by that of adsorbing water (Drazin and Castro, 2015).", "r²SCAN+rVV10's shifts of the outer atoms, against 18 from diffraction on TiO2, Al2O3, MgO and ZnO: 64% off on average (our mark is 40%), and 12 are too large in size; 16 of 18 have the right sign. This missed our marks.", "The crystals' ionisation energies in HSE06, one-shot or self-consistent, against 9 from photoemission on oxides and GaN: 7% off on average (our mark is 10%), and 3 are too large in size; the changes between them are 71% off (mark 50%), and 24 of 27 go the right way. This missed our marks.", "A search with twice the effort, from another seed, found a lower form, by over 0.02 J/m², in 0 of 40 bare films that keep their phase. The largest gain was 0.00 J/m², or 0% of their mean surface energy.", "The records give the forms so found, but a film with no such start may have missed as much.", "In PBEsol, Quantum ESPRESSO's energies for each area differ from VASP's by 1.1% on average, in 82 of our bare films.", "On average over the 15 of our bare GeO2 films that had both, one-shot HSE06 differs from self-consistent HSE06 by 0.5% in the energy for each area, +0.01 eV (+0.1%) in the ionisation energy and -0.02 eV (-0.6%) in the gap."], "thickness_at_the_crystal's_density_nm": 0.95, "r²SCAN+rVV10_phase": "Of the 36 bonds that its middle has as cut, it has broken 6, and it has made 2 new. As vectors they lie 0.48 Å from the crystal's. The coordination there is 5.9. That fails our marks, as its faces' rearrangement reaches its middle. But we count it as keeping its phase, since each half lies within 0.2 Å of a face of our film of 5 layers, which passes them, and their surface energies agree within 0.05 J/m² in r²SCAN+rVV10.", "energies": {"about": "The film's energy over that of its crystal, for the area of its two faces, so it's their mean.", "surface_energy_J_per_m2": {"r²SCAN+rVV10": 1.716, "r²SCAN": 1.419, "PBEsol": 1.224, "LDA": 1.564, "one-shot HSE06": 1.206, "spread_as_percent_of_the_main_value": 30}, "the_compound's_usual_phase": "rutile (P4₂/mnm)", "the_film's_energy_over_that_phase's_crystal_meV_per_cation": {"r²SCAN+rVV10": 713.5, "r²SCAN": 616.1, "PBEsol": 535.7, "LDA": 650.5, "one-shot HSE06": 546.3}, "its_own_crystal's_part_of_that_meV_per_cation": {"r²SCAN+rVV10": 99.7, "r²SCAN": 108.8, "PBEsol": 98.0, "LDA": 91.3, "one-shot HSE06": 115.0}}, "r²SCAN+rVV10_stress": {"about": "The film's stress beyond its crystal's, as the mean of its two faces. It's positive where a face would shrink, and x is along the cell's first axis.", "surface_stress_N_per_m": {"xx": -1.11, "yy": -5.92, "xy": 0.0}}, "levels_eV": {"the_top's_vacuum_over_the_bottom's": {"r²SCAN+rVV10": 0.0, "r²SCAN": 0.0, "PBEsol": 0.0, "LDA": 0.0}, "about_the_edges": "Against the vacuum beside each face. The film's own edges are its last filled and first empty levels, wherever in the film they lie. The crystal's edges are those of the bulk, placed by the mean potential at the middle layers' cations, so they leave out surface states and confinement.", "the_film's_own_edges": {"r²SCAN+rVV10": {"top": {"ionisation_energy": 9.13, "electron_affinity": 5.62}, "bottom": {"ionisation_energy": 9.13, "electron_affinity": 5.62}, "gap": 3.51}, "one-shot HSE06": {"top": {"ionisation_energy": 10.01, "electron_affinity": 5.3}, "bottom": {"ionisation_energy": 10.02, "electron_affinity": 5.3}, "gap": 4.71}}, "the_crystal's_edges": {"r²SCAN+rVV10": {"top": {"ionisation_energy": 9.05, "electron_affinity": 6.27}, "bottom": {"ionisation_energy": 9.05, "electron_affinity": 6.27}, "gap": 2.78}, "one-shot HSE06": {"top": {"ionisation_energy": 9.89, "electron_affinity": 5.95}, "bottom": {"ionisation_energy": 9.89, "electron_affinity": 5.95}, "gap": 3.94}}}, "r²SCAN+rVV10_structure": {"about": "Coordinations are Hoppe's effective ones, with their weighted bond lengths. An anion's charge is Bader's, with its hydrogens'. A face's anions are those down to 1.2 Å under its outer layer of cations.", "space_group_within_0.05_A": "P-1", "its_cut_leaves_two_like_faces": true, "the_crystal": {"coordination": 6.0, "bond_A": 1.89, "bader_charge_e": 2.59, "anions": ["8 O on 3 cations at 1.89 Å, -1.29 e"]}, "layers_of_cations_from_the_top": {"coordination": [4.8, 5.9, 5.9, 4.8], "bond_A": [1.829, 1.89, 1.89, 1.829], "bader_charge_e": [2.46, 2.58, 2.58, 2.46]}, "spacings_between_them_A": [2.4, 2.409, 2.4], "their_changes_from_the_crystal's_percent": [0.6, 1.0, 0.6], "each_face's_anions_and_any_foreign_ones_inside": {"top": ["2 O on 2 cations at 1.77 Å, -1.18 e", "2 O on 3 cations at 1.91 Å, -1.27 e"], "bottom": ["2 O on 2 cations at 1.77 Å, -1.18 e", "2 O on 3 cations at 1.91 Å, -1.27 e"]}, "cell_A": [[4.305, 0.0, 0.0], [0.0, 5.324, 0.0], [0.0, 0.0, 23.3]], "fractional_positions": {"O": "0.1457 0.1436 0.6992; 0.1642 0.6453 0.6970; 0.7375 0.6439 0.6258; 0.7868 0.1438 0.6174; 0.2385 0.3998 0.5865; 0.2575 0.9006 0.5858; 0.7728 0.8803 0.5187; 0.7194 0.3836 0.5164; 0.2805 0.6158 0.4837; 0.2271 0.1191 0.4813; 0.7425 0.0988 0.4142; 0.7615 0.5996 0.4135; 0.2131 0.8556 0.3826; 0.2624 0.3555 0.3742; 0.8357 0.3541 0.3030; 0.8543 0.8558 0.3008", "Ge": "0.0183 0.3961 0.6558; 0.0297 0.8927 0.6536; 0.5069 0.6456 0.5559; 0.0009 0.1590 0.5475; 0.9990 0.8404 0.4525; 0.4931 0.3538 0.4441; 0.9703 0.1067 0.3464; 0.9817 0.6033 0.3442"}}, "run_times": ["a crystal's r²SCAN+rVV10 relaxation in VASP, with steps from PET-MAD, 2 runs (6 to 12 atoms): 347 to 884 s each on 16 vCPUs (AMD EPYC).", "a search of the faces with the learned potential PET-MAD, 2 runs (24 atoms): 111 to 139 s each on 16 vCPUs (AMD EPYC, Intel Xeon).", "a film's r²SCAN+rVV10 relaxation in VASP, with steps from PET-MAD, 3 runs (24 atoms): 310 to 480 s each on 16 vCPUs (AMD EPYC, Intel Xeon).", "relaxations with the learned potential PET-MAD, 2 runs (24 atoms): 34 to 48 s each on 8 vCPUs (AMD EPYC, Intel Xeon).", "a film's single points in VASP, in r²SCAN+rVV10, r²SCAN, PBEsol and the LDA, with Bader's charges by critic2 (24 atoms): 490 s on 16 vCPUs (Intel Xeon).", "a film's one-shot HSE06 single point in VASP, after one in r²SCAN+rVV10 (24 atoms): 556 s on 16 vCPUs (AMD EPYC).", "a crystal's single points in VASP, in r²SCAN+rVV10, r²SCAN, PBEsol and the LDA, with Bader's charges by critic2 (12 atoms): 314 s on 8 vCPUs (AMD EPYC).", "a crystal's one-shot HSE06 single point in VASP, after one in r²SCAN+rVV10, 3 runs (6 to 12 atoms): 287 to 1,395 s each on 16 vCPUs (AMD EPYC, Intel Xeon).", "a crystal's single points in VASP, in r²SCAN+rVV10, r²SCAN, PBEsol and the LDA, with Bader's charges by critic2, 2 runs (6 to 12 atoms): 267 to 441 s each on 16 vCPUs (AMD EPYC)."]}